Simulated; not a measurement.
{"subject": "A step of wet etching: the Si–H bond of Si(SiH₃)₂(OH)–H, attacked in water by ClO⁻, as an oxidant, with 3 further water molecules", "context": "The cluster is a free molecule that stands for one site of silicon, with no lattice to hold it. The etchant is met in alkaline hypochlorite. Clusters and etchants are crossed systematically, so this needn't be a workable etch, and one step's rate isn't a film's etch rate.", "cluster_smiles": "O[Si:1]([SiH3])([SiH3])[H:2]", "etchant_smiles": "[O-:3][Cl:4]", "numbered_atoms": "1 is the centre, 2 leaves it, and 3 or an atom like it attacks, and parts from 4. Protons on N, O, S and halogens are free to move, so the names are of the starting forms.", "total_charge": -1, "method": {"search": "A learned potential (OrbMol-v2), with a correction for the solvent that we fitted to DFT, searched at random for the complexes, intermediates and saddles, with protons passing directly or by way of the other molecules. It kept only paths on which the named etchant breaks the named bond, though a water may bind the centre too, and which leave the cluster's other bonds whole. So an attack by another of the molecules, on another bond or on a capping group may be faster. Most of that search ran on a quicker network that we taught to copy the potential, which then refined the lowest. All structures are closed shells, so no path by way of radicals, or of the solid's own electrons and holes, was searched.", "structures_and_vibrations": "B3LYP-D4 in PySCF, in a C-PCM continuum of water with SMD's radii (but at least 2 Å for metals), then converged the lowest candidates, followed each saddle downhill to both its ends by relaxations in short steps, and gave the vibrations, by differences of its forces. Its basis is def2-SVP on H to F, and def2-TZVP on heavier atoms without the main groups' f functions, with diffuse functions on N, chalcogens and halogens. Every structure, vibration and energy here is from DFT or beyond. ", "energies": "Final energies are single points by PySCF, in the def2-TZVPD basis with density fitting, in SMD's continuum of water at 25 °C, with SMD18's radii for Br and I and at least 2 Å for each metal. Elements past Kr have def2's scalar-relativistic core potentials, and there is no other relativity, no spin–orbit coupling and no counterpoise correction. The second continuum is C-PCM, with 1.2 times the van der Waals radii (1.32 Å for H, and at least 2.4 Å for metals) and no surface tensions. The values in a vacuum are on the same structures. There most ions with two or more negative charges don't bind their last electrons, which only the basis holds in. CCSD(T) is a composite estimate of its basis limit in a vacuum, with ωB97M-V's solvation energy added: Hartree–Fock in quadruple zeta, MP2's correlation extrapolated from triple and quadruple zeta (both by PySCF), and Psi4's DLPNO-CCSD(T) less its local MP2 in triple zeta, with its normal cut-offs, but for a tight one on pairs and looser ones on triples. The bases are jun-cc-pV(n+d)Z for H, B to F and Al to Cl, cc-pwCVnZ for the d block, and aug-cc-pwCVnZ less its highest diffuse shell for the heavier p block, with core potentials from Cu on. The d block's outer cores and the heavier p block's d shells are correlated, and other cores are frozen. On 14 small reactions of ours, the local approximation was 0.014 eV (0.6% of their mean size) from canonical CCSD(T) on average, and at most 0.04 eV (3%), and bound every complex a little too weakly.", "charges_and_bond_orders": "Charges, Wiberg's bond orders (both in intrinsic atomic orbitals) and frontier levels are ωB97M-V's in SMD. Atoms are numbered by their lines in that point's own structure, and angles are in degrees.", "free_energies": "A free energy adds to each method's energy the zero-point and thermal terms of a rigid rotor and harmonic oscillator, with Grimme's free-rotor entropy for soft modes, at 1 mol/L. Each state is the lowest arrangement that was found for it, with no symmetry number or entropy of conformers, so values are for one bond. Changes of conformer and of hydrogen bonds, the moves of protons away from an intermediate's centre or within the reactants' and products' complexes, and a metal's uptake of water are all taken to be fast.", "barriers_and_rates": "The barrier is the largest rise in free energy along the path, from the separate reactants, their complex, or any intermediate that is reached before that rise's top. B3LYP-D4, with estimated thermal terms, judges which minima off the path are so reached. But where such a minimum seemed deep enough to raise the barrier, and its way in lay within about 30 kJ/mol of that top, ωB97M-V at 25 °C settles it for all methods. Every method's barrier is along the path that is lowest by ωB97M-V, which needn't be its own lowest. Rates are Eyring's, with no tunnelling or recrossing. The continuum is that of pure water at 25 °C at every temperature, which is a rough stand-in for a hot or concentrated bath, and its own entropy is counted in the energy. Bringing molecules together costs a gas's entropy here, so a barrier from the separate reactants probably grows too fast with temperature, by roughly 15 kJ/mol in 100 K, and these rates give no reliable activation energy."}, "known_errors": "These calculations missed their check against measurements, in every method. On 31 measured rates of molecules in water, ωB97M-V's barriers are 13 kJ/mol (17%) off on average, which is over a hundredfold in rate. It orders 49 of 53 clearly different pairs of molecules' rates rightly, but its differences are about as far off as the measured ones are large. Against 19 etch rates of Si, Ge and their compounds, each taken as one site's barrier, it's 27 kJ/mol (30%) off, and orders only 16 of 21 clear pairs rightly, so it doesn't predict selectivities. Its 22 activation energies are 30 kJ/mol (51%) too low on average. No molecule tested an oxidation, fluoride's attack on Si, or any bond of Si or Ge but Si–O, and nothing tested HfO₂, ZrO₂, a low-k film or any III–V compound but AlN. For Si–Si and Si–H bonds, ωB97M-V's barriers are 4 kJ/mol (5%) off on average against five etch rates of silicon, in baths with no oxidant. The products' complex is the lowest oxidised form that was found, which may lie further steps beyond the last saddle. The search sought only the transfer of the oxidant's O, and not of its Cl, which may be much faster. In our own tests, three new searches in place of the one, with an earlier and less thorough way of following them up, moved 102 barriers by 4 kJ/mol (6%) on average, 13 of them by over 10, and by at most 26. Converging and vibrating the structures again in a triple-zeta basis on every atom moved 21 smaller cases' barriers by 1.2 kJ/mol (1.4%) on average, and by at most 4. The forces leave out the grid's response. Adding it, on a finer grid, moved 34 structures' free energies by 0.3 kJ/mol on average (0.4% of a typical barrier), and by at most 3.", "separate_reactants": {"about": "The zero of every level is the cluster alone at 1 mol/L, and the etchant together with its waters at 1 mol/L, each in the continuum.", "cluster": {"centre": "Si2", "centre's_charge": 0.7, "centre's_neighbours": [{"atoms": "Si2–H6", "group": "H, which leaves", "length_ang": 1.486, "bond_order": 0.93, "charge": -0.14}, {"atoms": "Si2–O1", "group": "OH", "length_ang": 1.676, "bond_order": 0.74, "charge": -0.91, "hydrogen_bonds_accepted": 0, "angle_from_the_leaving_atom": 104}, {"atoms": "Si2–Si3", "group": "SiH₃", "length_ang": 2.355, "bond_order": 0.96, "charge": 0.35, "angle_from_the_leaving_atom": 110}, {"atoms": "Si2–Si4", "group": "SiH₃", "length_ang": 2.355, "bond_order": 0.96, "charge": 0.35, "angle_from_the_leaving_atom": 109}], "highest_filled_eV": -9.28, "lowest_empty_eV": 0.769}, "etchant_with_its_waters": {"molecules": "OCl⁻ + 3 H₂O", "highest_filled_eV": -9.177, "imaginary_modes_counted_as_real_per_cm": ["35i"]}}, "mechanism": "oxidation in several steps", "lowest_path_found": [{"point": "the reactants' complex", "molecules": "Si₃H₈O + OCl⁻ + 3 H₂O", "free_energy_at_25_C_kJ_per_mol": {"ωB97M-V": 17.6, "PBE0-D3(BJ)": 12.9, "r²SCAN-D4": 12.0, "LC-ωPBE-D3(BJ)": 18.3, "CCSD(T)": 18.6, "ωB97M-V in C-PCM": 16.5}, "energy_without_thermal_terms_by_ωB97M-V_kJ_per_mol": -45.2, "centre": "Si2", "centre's_charge": 0.7, "centre's_neighbours": [{"atoms": "Si2–H5", "group": "H, which leaves", "length_ang": 1.49, "bond_order": 0.92, "charge": -0.15}, {"atoms": "Si2–O1", "group": "OH", "length_ang": 1.658, "bond_order": 0.77, "charge": -0.92, "hydrogen_bonds_accepted": 1, "angle_from_the_leaving_atom": 107}, {"atoms": "Si2–Si3", "group": "SiH₃", "length_ang": 2.355, "bond_order": 0.96, "charge": 0.34, "angle_from_the_leaving_atom": 109}, {"atoms": "Si2–Si4", "group": "SiH₃", "length_ang": 2.356, "bond_order": 0.95, "charge": 0.34, "angle_from_the_leaving_atom": 108}]}, {"point": "saddle 1", "what": "Between the two ends of its descents, Si2–O6 forms.", "unstable_mode_per_cm": "39i", "that_mode_mostly_changes": ["Si2–O6"], "free_energy_at_25_C_kJ_per_mol": {"ωB97M-V": 28.6, "PBE0-D3(BJ)": 35.8, "r²SCAN-D4": 32.4, "LC-ωPBE-D3(BJ)": 35.0, "CCSD(T)": 34.9, "ωB97M-V in C-PCM": 26.9}, "energy_without_thermal_terms_by_ωB97M-V_kJ_per_mol": -41.6, "centre": "Si2", "centre's_charge": 0.69, "centre's_neighbours": [{"atoms": "Si2–H5", "group": "H, which leaves", "length_ang": 1.488, "bond_order": 0.89, "charge": -0.17}, {"atoms": "Si2–O1", "group": "OH", "length_ang": 1.739, "bond_order": 0.61, "charge": -0.95, "hydrogen_bonds_accepted": 0, "angle_from_the_leaving_atom": 101}, {"atoms": "Si2–Si3", "group": "SiH₃", "length_ang": 2.355, "bond_order": 0.95, "charge": 0.34, "angle_from_the_leaving_atom": 117}, {"atoms": "Si2–Si4", "group": "SiH₃", "length_ang": 2.35, "bond_order": 0.97, "charge": 0.36, "angle_from_the_leaving_atom": 119}, {"atoms": "Si2–O6", "group": "O(Cl)", "length_ang": 2.239, "bond_order": 0.23, "charge": -0.72, "hydrogen_bonds_accepted": 2, "angle_from_the_leaving_atom": 74}]}, {"point": "intermediate 1", "what": "an adduct", "molecules": "Si₃H₈O₂Cl⁻ + 3 H₂O", "free_energy_at_25_C_kJ_per_mol": {"ωB97M-V": 23.4, "PBE0-D3(BJ)": 29.3, "r²SCAN-D4": 22.4, "LC-ωPBE-D3(BJ)": 32.3, "CCSD(T)": 28.7, "ωB97M-V in C-PCM": 18.9}, "energy_without_thermal_terms_by_ωB97M-V_kJ_per_mol": -49.4, "centre": "Si2", "centre's_charge": 0.71, "centre's_neighbours": [{"atoms": "Si2–H5", "group": "H, which leaves", "length_ang": 1.486, "bond_order": 0.9, "charge": -0.17}, {"atoms": "Si2–O1", "group": "OH", "length_ang": 1.805, "bond_order": 0.51, "charge": -0.91, "hydrogen_bonds_accepted": 1, "angle_from_the_leaving_atom": 89}, {"atoms": "Si2–Si3", "group": "SiH₃", "length_ang": 2.356, "bond_order": 0.95, "charge": 0.33, "angle_from_the_leaving_atom": 118}, {"atoms": "Si2–Si4", "group": "SiH₃", "length_ang": 2.374, "bond_order": 0.91, "charge": 0.31, "angle_from_the_leaving_atom": 125}, {"atoms": "Si2–O6", "group": "O(Cl)", "length_ang": 1.938, "bond_order": 0.4, "charge": -0.73, "hydrogen_bonds_accepted": 1, "angle_from_the_leaving_atom": 88}]}, {"point": "saddle 2", "what": "Between the two ends of its descents, H5–O6 forms, Si2–H5 breaks and O6–Cl7 breaks.", "unstable_mode_per_cm": "421i", "that_mode_mostly_changes": ["H5–O6", "O6–Cl7"], "free_energy_at_25_C_kJ_per_mol": {"ωB97M-V": 70.9, "PBE0-D3(BJ)": 54.8, "r²SCAN-D4": 28.5, "LC-ωPBE-D3(BJ)": 95.5, "CCSD(T)": 65.6, "ωB97M-V in C-PCM": 65.9}, "energy_without_thermal_terms_by_ωB97M-V_kJ_per_mol": 4.0, "centre": "Si2", "centre's_charge": 0.87, "centre's_neighbours": [{"atoms": "Si2–H5", "group": "H, which leaves", "length_ang": 1.574, "bond_order": 0.62, "charge": -0.15}, {"atoms": "Si2–O1", "group": "OH", "length_ang": 1.711, "bond_order": 0.65, "charge": -0.88, "hydrogen_bonds_accepted": 1, "angle_from_the_leaving_atom": 136}, {"atoms": "Si2–Si3", "group": "SiH₃", "length_ang": 2.353, "bond_order": 0.92, "charge": 0.3, "angle_from_the_leaving_atom": 111}, {"atoms": "Si2–Si4", "group": "SiH₃", "length_ang": 2.403, "bond_order": 0.85, "charge": 0.26, "angle_from_the_leaving_atom": 86}, {"atoms": "Si2–O6", "group": "O(Cl)", "length_ang": 1.776, "bond_order": 0.52, "charge": -0.67, "hydrogen_bonds_accepted": 1, "angle_from_the_leaving_atom": 65}], "other_changing_bonds": [{"atoms": "H5–O6", "length_ang": 1.809, "bond_order": 0.15}, {"atoms": "O6–Cl7", "length_ang": 1.93, "bond_order": 0.77}]}, {"point": "the products' complex", "molecules": "Si₃H₈O₂ + Cl⁻ + 3 H₂O", "free_energy_at_25_C_kJ_per_mol": {"ωB97M-V": -404.0, "PBE0-D3(BJ)": -400.8, "r²SCAN-D4": -403.5, "LC-ωPBE-D3(BJ)": -402.2, "CCSD(T)": -406.0, "ωB97M-V in C-PCM": -411.2}, "energy_without_thermal_terms_by_ωB97M-V_kJ_per_mol": -480.9, "centre": "Si2", "centre's_charge": 1.06, "centre's_neighbours": [{"atoms": "Si2–H5", "group": "H(O), which leaves", "length_ang": 2.298, "bond_order": 0, "charge": 0.38}, {"atoms": "Si2–O1", "group": "OH", "length_ang": 1.653, "bond_order": 0.77, "charge": -0.93, "hydrogen_bonds_accepted": 0}, {"atoms": "Si2–Si3", "group": "SiH₃", "length_ang": 2.361, "bond_order": 0.92, "charge": 0.3}, {"atoms": "Si2–Si4", "group": "SiH₃", "length_ang": 2.349, "bond_order": 0.95, "charge": 0.35}, {"atoms": "Si2–O6", "group": "OH", "length_ang": 1.662, "bond_order": 0.75, "charge": -0.91, "hydrogen_bonds_accepted": 1}]}], "barrier": {"at_25_C_kJ_per_mol": {"ωB97M-V": 70.9, "PBE0-D3(BJ)": 54.8, "r²SCAN-D4": 32.4, "LC-ωPBE-D3(BJ)": 95.5, "CCSD(T)": 65.6, "ωB97M-V in C-PCM": 65.9}, "range_over_the_methods_kJ_per_mol": 63.1, "that_range_as_percent_of_ωB97M-V's_barrier": 89, "by_ωB97M-V_it_runs": "from the separate reactants to saddle 2", "its_parts_by_ωB97M-V_kJ_per_mol": {"energy_in_a_vacuum": -60.7, "the_continuum": 64.7, "zero_point_energy": 7.9, "thermal_enthalpy": -2.9, "minus_T_times_entropy": 61.9}, "the_same_rise_by_the_structures'_B3LYP-D4_kJ_per_mol": 57.6}, "rates": [{"celsius": 25, "barrier_by_ωB97M-V_kJ_per_mol": 70.9, "log10_of_the_rate_per_second_with_1_mol_per_L_of_etchant": {"ωB97M-V": 0.4, "PBE0-D3(BJ)": 3.2, "r²SCAN-D4": 7.1, "LC-ωPBE-D3(BJ)": -3.9, "CCSD(T)": 1.3, "ωB97M-V in C-PCM": 1.2}, "log10_of_the_dilute_rate_constant_from_the_separate_reactants_by_ωB97M-V_L_per_mol_s": 0.4}, {"celsius": 80, "barrier_by_ωB97M-V_kJ_per_mol": 82.0, "log10_of_the_rate_per_second_with_1_mol_per_L_of_etchant": {"ωB97M-V": 0.7, "PBE0-D3(BJ)": 3.1, "r²SCAN-D4": 6.5, "LC-ωPBE-D3(BJ)": -2.9, "CCSD(T)": 1.5, "ωB97M-V in C-PCM": 1.5}}], "net_reaction": {"about": "That bond's reaction with the neutral reagent, between separate molecules in the continuum with no explicit water, each at 1 mol/L but for water, which is pure. The path's own products may differ from these, as by taking up water. Against eight measured equilibria, ωB97M-V's net reactions are 28 kJ/mol (109%) too favourable for the four in which HF replaces a borate's OH, and 6 (47%) off on average for the rest.", "smiles": "OCl + O[SiH]([SiH3])[SiH3] >> Cl + O[Si](O)([SiH3])[SiH3]", "free_energy_at_25_C_kJ_per_mol": {"ωB97M-V": -346.2, "PBE0-D3(BJ)": -339.5, "r²SCAN-D4": -344.3, "LC-ωPBE-D3(BJ)": -350.5, "CCSD(T)": -351.2, "ωB97M-V in C-PCM": -346.7}, "energy_without_thermal_terms_by_ωB97M-V_kJ_per_mol": -354.4}, "starts_in_the_search": 8634, "series": ["Si–H, with OH or SiH₃ on the centre, in which what changes is the number of SiH₃ groups on the centre", "M(OH)–H with two M′H₃ groups, in which what changes is the elements M and M′", "Si(SiH₃)(OH)R–H, in which what changes is the group R on the centre", "Si(SiH₃)₂(OH)–H with each etchant"], "structures_ang": {"the separate cluster": ["O -0.884 -1.201 -1.616", "Si -0.354 0.138 -0.758", "Si -1.498 0.364 1.288", "Si 1.972 0.069 -0.392", "H -0.777 -2.074 -1.207", "H -0.682 1.289 -1.640", "H -1.045 1.600 1.982", "H -2.969 0.446 1.080", "H -1.213 -0.800 2.169", "H 2.719 -0.046 -1.674", "H 2.406 1.311 0.303", "H 2.326 -1.096 0.463"], "the reactants' complex": ["O -1.218 -0.817 0.327", "Si -1.787 0.636 -0.236", "Si -1.388 2.377 1.300", "Si -0.829 1.184 -2.317", "H -3.257 0.489 -0.424", "O 1.088 -0.768 1.395", "Cl 0.958 -0.514 3.070", "O 2.647 1.083 0.255", "O -0.299 -2.979 -1.236", "O 1.833 -3.190 0.613", "H -0.297 -0.797 0.787", "H -2.049 3.622 0.818", "H -1.932 2.052 2.646", "H 0.066 2.650 1.436", "H 0.639 1.395 -2.179", "H -1.423 2.441 -2.850", "H -1.043 0.105 -3.320", "H 2.052 0.410 0.688", "H 2.152 1.376 -0.524", "H 0.487 -3.143 -0.670", "H -0.736 -2.225 -0.788", "H 1.614 -2.282 0.973", "H 2.721 -3.103 0.236"], "saddle 1": ["O 2.192 -1.912 0.859", "Si 0.811 -0.888 0.594", "Si -0.910 -2.491 0.706", "Si 1.159 0.481 2.472", "H 1.128 -0.340 -0.753", "O -0.823 0.561 0.100", "Cl -2.125 0.786 1.176", "O 0.233 2.900 -0.656", "O 0.081 1.979 -3.314", "O -1.696 0.007 -2.370", "H 2.300 -2.635 0.223", "H -1.443 -2.620 2.093", "H -2.069 -2.240 -0.191", "H -0.365 -3.835 0.350", "H 2.536 0.296 3.014", "H 0.990 1.931 2.184", "H 0.223 0.138 3.578", "H 1.103 2.964 -0.236", "H -0.155 2.048 -0.311", "H -0.533 1.240 -3.108", "H 0.235 2.384 -2.432", "H -1.461 -0.915 -2.551", "H -1.411 0.161 -1.426"], "intermediate 1": ["O -1.208 1.457 0.719", "Si 0.335 0.520 0.682", "Si 1.539 2.033 2.028", "Si 0.549 0.780 -1.668", "H -0.360 -0.608 1.356", "O 1.859 -0.652 0.440", "Cl 2.448 -1.418 1.871", "O -3.132 -0.070 -0.395", "O 0.812 -2.692 -1.060", "O -2.001 -2.630 -0.749", "H -1.167 2.359 0.365", "H 1.214 3.433 1.619", "H 1.164 1.933 3.470", "H 3.020 1.895 1.953", "H 0.392 2.231 -1.982", "H 1.823 0.339 -2.299", "H -0.557 0.080 -2.382", "H -2.456 0.547 -0.002", "H -3.320 0.295 -1.272", "H 1.254 -2.007 -0.498", "H 1.134 -3.542 -0.726", "H -2.317 -1.707 -0.633", "H -1.025 -2.576 -0.837"], "saddle 2": ["O 0.826 -0.698 -0.965", "Si 0.420 0.859 -0.384", "Si 2.054 2.458 -0.937", "Si 1.023 0.373 1.891", "H -0.868 1.541 0.212", "O -0.864 1.196 -1.564", "Cl -0.625 0.691 -3.411", "O -3.155 -0.409 -1.006", "O -2.354 -1.909 1.222", "O 0.007 -2.963 0.311", "H 0.618 -0.843 -1.903", "H 2.044 2.877 -2.368", "H 3.428 1.960 -0.638", "H 1.861 3.691 -0.120", "H 1.144 1.661 2.640", "H -0.024 -0.415 2.610", "H 2.311 -0.360 2.100", "H -2.384 0.160 -1.212", "H -2.874 -0.925 -0.216", "H 0.655 -3.173 1.000", "H -2.120 -1.295 1.934", "H 0.368 -2.165 -0.150", "H -1.492 -2.315 0.954"], "the products' complex": ["O -0.654 1.479 0.477", "Si 0.723 0.604 0.744", "Si 0.323 -1.040 2.391", "Si 2.375 2.163 1.343", "H 0.840 -1.017 -0.880", "O 1.258 -0.141 -0.642", "Cl -2.284 -1.113 -2.974", "O -2.820 0.008 -0.112", "O 0.175 0.946 -3.067", "O 0.035 -2.415 -1.340", "H -1.487 0.974 0.267", "H -0.166 -0.413 3.649", "H 1.569 -1.791 2.706", "H -0.701 -2.020 1.933", "H 1.976 2.904 2.569", "H 2.595 3.150 0.250", "H 3.664 1.472 1.617", "H -3.653 0.505 -0.128", "H -2.708 -0.334 -1.033", "H 0.638 0.670 -2.250", "H -0.607 0.354 -3.093", "H -0.351 -2.866 -0.573", "H -0.740 -2.080 -1.855"]}, "run_times": ["search by a learned potential (OrbMol-v2) plus a model of solvation, 4 runs (11 to 23 atoms): 17 to 1,241 s each on 16 vCPUs (AMD EPYC, Intel Xeon).", "convergence of saddles, with the descents to their ends, by B3LYP-D4 in C-PCM water, in PySCF, 3 runs (23 atoms): 357 to 1,718 s each on 8 vCPUs (AMD EPYC).", "relaxation of the lowest candidates by B3LYP-D4 in C-PCM water, in PySCF, 3 runs (23 atoms): 314 to 363 s each on 8 vCPUs (AMD EPYC, Intel Xeon).", "vibrations by B3LYP-D4 in C-PCM water, in PySCF, 5 runs (23 atoms): 492 to 756 s each on 16 vCPUs (AMD EPYC, Intel Xeon).", "def2-TZVPD single points in PySCF, in four functionals in SMD water, and in ωB97M-V also in C-PCM and a vacuum, 12 runs (2 to 23 atoms): 9 to 717 s each on 4 vCPUs (AMD EPYC).", "relaxation of the lowest candidates by B3LYP-D4 in C-PCM water, in PySCF, 5 runs (2 to 13 atoms): 16 to 142 s each on 4 vCPUs (AMD EPYC, Intel Xeon).", "vibrations by B3LYP-D4 in C-PCM water, in PySCF, 5 runs (2 to 13 atoms): 7 to 368 s each on 4 vCPUs (AMD EPYC).", "search by a learned potential (OrbMol-v2) plus a model of solvation, 2 runs (2 to 3 atoms): 9 to 51 s each on 4 vCPUs (AMD EPYC)."]}